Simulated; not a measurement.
{"formula": "AgNi(SO4)2", "space_group": "P-1", "property": "band gap and magnetic moments under pressure", "method": {"name": "r²SCAN+U (U = 2.4 eV on Ni), from cells of slightly less and more volume with the shape and atoms relaxed, at 0 K", "program": "dft", "known_error": "In our tests of r²SCAN on nine mostly stiff crystals without moments, the gap's dE/d ln V was on average 1.0 eV from the measured one and its dE/dP 7 meV per GPa, though a soft crystal's error per GPa can be many times that, and those tests say nothing of a magnet's slopes."}, "notes": ["The remaining notes are on the crystal's structure and ground state.", "In our tests on oxides of divalent Mn or Ni, the gap in r²SCAN with a U was mostly too narrow, by up to 1.8 eV.", "r²SCAN+U can choose the wrong magnetic order, or give one to a crystal that really has none."], "caution": "Some of these results are doubtful; see the notes after them.", "structure": {"cell": {"a": 4.805, "b": 8.268, "c": 8.412, "alpha": 114.94, "beta": 96.77, "gamma": 91.2}, "sites": [["Ag", "2i", 0.1608, 0.2052, 0.0074], ["Ni", "2i", 0.2219, 0.7236, 0.4522], ["S", "2i", 0.2369, 0.028, 0.306], ["S", "2i", 0.3283, 0.5335, 0.742], ["O", "2i", 0.0239, 0.4976, 0.745], ["O", "2i", 0.0943, 0.1877, 0.3985], ["O", "2i", 0.0984, 0.8644, 0.3033], ["O", "2i", 0.1979, 0.9889, 0.1095], ["O", "2i", 0.3696, 0.6192, 0.6258], ["O", "2i", 0.4392, 0.6613, 0.9298], ["O", "2i", 0.4616, 0.9509, 0.6339], ["O", "2i", 0.47, 0.3676, 0.6956]], "relaxed_in": "r²SCAN+U (U = 2.4 eV on Ni)", "starting_structure": "a calculated one from the Alexandria database"}, "values": {"gap_slope_with_pressure_meV_per_GPa": 12.1, "gap_slope_with_log_volume_eV": -0.28, "least_direct_gap_slope_with_log_volume_eV": -0.39, "log_moment_slope_with_log_volume": -0.37, "hydrostatic_bulk_modulus_GPa": 23.2}, "ground_state": {"method": "r²SCAN+U", "program": "dft", "energy_above_hull_meV_per_atom": 44, "band_gap_eV": 0.43, "magnetic_order": "antiferromagnetic"}, "notes_on_the_results": {"notes": ["With 2% less and more volume (steps of 0.02 in ln V), and the shape and atoms relaxed, in the same magnetic order, the pressure changes by +0.49 and −0.44 GPa, which is a bulk modulus of 23.2 GPa. Each 1% of volume changes a by 0.23%, b by 0.19% and c by 0.70%, and the angles too.", "The r²SCAN+U gap changes by +6 meV when squeezed and by −6 meV when stretched, so dE/d ln V is −0.28 eV and dE/dP is 12.1 meV per GPa.", "The least direct gap changes by +8 meV when squeezed and by −8 meV when stretched, so its dE/d ln V is −0.39 eV and its dE/dP is 16.7 meV per GPa.", "The integral of the spin density's size, which is 0.22 μB per atom, changes by +0.79% when squeezed and by −0.70% when stretched, so d ln m/d ln V is −0.37.", "A slope of under 1 eV in the volume is within the method's error, so even its sign is unsure.", "The remaining notes are on the crystal's structure and ground state.", "The crystal's relaxation began in space group R-3 with 12 atoms in the primitive cell, and didn't keep that symmetry.", "The crystal lies 44 meV per atom above another structure of this formula, one from our own calculations in space group P-1 too but with its atoms arranged differently.", "Against the structure on which the magnetic orders were first compared, the lowest one's relaxation shifts atoms by up to 0.64 Å."]}, "run_times": {"this_property": ["r²SCAN+U relaxation in a fixed cell, 11 runs (48 atoms, 80 k-points, spin-polarised): from 2.1 min (3 steps) to 11 min (6 steps) on 16 vCPUs (Intel Xeon), summing to 61 min.", "r²SCAN+U single point with band energies, 3 runs (48 atoms, 80 k-points, spin-polarised): from 1.9 min (bands at 68 k-points) to 6.8 min (bands at 69 k-points) on 16 vCPUs (Intel Xeon), summing to 12 min.", "Together these used 19 vCPU-hours."]}}